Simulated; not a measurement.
{"formula": "Sr3Au4Al4", "space_group": "Immm", "property": "plasma frequency and Fermi velocity", "method": {"name": "r²SCAN", "program": "The DFT code and BoltzTraP2 26.3.1", "known_error": "In our tests on 28 metals, its plasma frequencies missed the measured ones by 13% in the median and were mostly too high, most of all in the magnets Fe and FeSn, at 1.7 and 2.6 times the measured."}, "notes": ["BoltzTraP2 interpolated the bands from 965 irreducible k-points. The sums over the Fermi surface are at 300 K, without spin–orbit coupling. The plasma frequency is Drude's, unscreened. All electrons are taken to have one mean free path λ, which isn't calculated. Correlations that make electrons heavier are left out."], "caution": "The crystal's structure or ground state is in some doubt; see the notes after the results.", "structure": {"cell": {"a": 4.389, "b": 7.473, "c": 14.926}, "sites": [["Sr", "2a", 0, 0, 0], ["Sr", "4j", 0.5, 0, 0.3793], ["Au", "4h", 0, 0.2108, 0.5], ["Au", "4i", 0, 0, 0.2189], ["Al", "8l", 0, 0.3093, 0.3211]], "relaxed_in": "r²SCAN", "starting_structure": "a guess, made by putting other elements into a known structure and scaling its cell"}, "values": {"plasma_frequency_eV": 3.9, "rms_fermi_velocity_1e5_m_per_s": 5.75, "resistivity_times_mean_free_path_1e-16_ohm_m2": 20.8, "lowest_plasma_frequency_eV": 3.62, "highest_plasma_frequency_eV": 4.12, "resistivity_times_mean_free_path_along_best_axis_1e-16_ohm_m2": 19.0, "resistivity_times_mean_free_path_along_worst_axis_1e-16_ohm_m2": 23.5}, "ground_state": {"method": "r²SCAN", "program": "dft", "energy_above_hull_meV_per_atom": 14, "magnetic_order": "none"}, "notes_on_the_results": {"notes": ["The plasma frequency is 4.12 eV along a, 3.95 along b and 3.62 along c, with a root mean square of 3.90. On their own k-mesh, these sums have 0.39 states per eV and atom at the Fermi level.", "The resistivity times λ is 19.0 × 10⁻¹⁶ Ω m² along a, 20.3 along b and 23.5 along c, with a harmonic mean of 20.8.", "The remaining notes are on the crystal's structure and ground state.", "Another structure of this formula, one from Alexandria in space group I-43m, lies 11 meV per atom below the crystal."]}, "run_times": {"this_property": ["r²SCAN single point with band energies, 7 runs (11 atoms, 192 k-points): from 6 s (bands at 77 k-points) to 28 s (bands at 320 k-points) on 16 vCPUs, summing to 2.0 min.", "BoltzTraP2, band interpolation and Boltzmann transport, 4 runs (11 atoms, 7 bands): from 6 s (77 irreducible k-points) to 10 s (965 irreducible k-points) on 4 vCPUs (AMD EPYC), summing to 29 s.", "Together these used 34 vCPU-minutes."]}}